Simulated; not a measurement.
{"formula": "Pt2CdSi", "space_group": "Pmmn", "property": "relaxed structure and formation energy", "method": {"name": "r²SCAN", "program": "our DFT code", "known_error": "On alloys and other crystals with few anions or none in our tests, it missed measured formation enthalpies by 0.05 eV per atom and volumes by 1.5% on average. Its competing phases and elements may have used any of our builds. Put on one zero, their energies agreed within 0.13 meV per atom in nine of ten, but about one magnetic run in fifty ended in another state."}, "notes": ["A learned potential took the relaxation's first steps, and DFT finished it. No distortion of lower symmetry was looked for, except any that an order of spins or orbitals brings, so the crystal may be unstable against one.", "The values with spin–orbit coupling rest on a further run, with no atom moved. All the others leave it out. In our tests on six compounds, our DFT code and VASP differed by 0.01 eV per atom on average in the coupling's effect on the formation energy.", "The hull is built from a list of measured and predicted phases of these elements, in the same method. Most of those were relaxed by a learned potential and then loosely by DFT, which in a few left the potential's cell as it was.", "In our tests the cohesive energies of 22 transition metals missed by 0.4 eV per atom on average, and a compound carries its elements' errors in proportion.", "The states at the Fermi level are averaged over about 0.1 eV.", "The formation energy is relative to fcc Pt, hcp Cd and diamond Si.", "Our list of phases has no other structure of this formula, so none was compared."], "structure": {"origin_choice": 2, "cell": {"a": 3.65, "b": 5.515, "c": 6.971}, "sites": [["Pt", "4e", 0.25, -0.0013, 0.197], ["Cd", "2a", 0.25, 0.25, 0.5545], ["Si", "2b", 0.25, 0.75, 0.907]], "relaxed_in": "r²SCAN", "before_relaxation": {"source": "a guess, made by putting other elements into another crystal's structure, and relaxing or resizing it with learned potentials", "space_group": "Pmmn", "origin_choice": 2, "cell": {"a": 3.696, "b": 5.508, "c": 6.917}, "sites": [["Pt", "4e", 0.25, 0.0017, 0.1984], ["Cd", "2a", 0.25, 0.25, 0.5597], ["Si", "2b", 0.25, 0.75, 0.9093]]}}, "values": {"formation_energy_eV_per_atom": -0.632, "energy_above_hull_meV_per_atom": 0, "cohesive_energy_eV_per_atom": 4.91, "band_gap_eV": 0.0, "states_at_fermi_level_per_eV_per_atom": 0.27, "unenhanced_sommerfeld_coefficient_mJ_per_K2_per_mol_of_atoms": 0.65, "density_g_per_cm3": 12.56, "volume_Å3_per_atom": 17.54, "magnetic_order": "none", "formation_energy_with_spin_orbit_eV_per_atom": -0.6, "band_gap_with_spin_orbit_eV": 0.0, "states_at_fermi_level_with_spin_orbit_per_eV_per_atom": 0.29, "dimensions_of_bonding": 3, "is_polar": false, "nearest_neighbours_Å": {"Pt–Si": 2.4, "Pt–Cd": 2.85}, "neighbours": {"Pt": "3 Si (2 at 2.40 and 1 at 2.44 Å), 2 Pt at 2.74 and 2.77 Å and 3 Cd (1 at 2.85 and 2 at 2.87 Å)", "Cd": "6 Pt (2 at 2.85 and 4 at 2.87 Å) and 6 Cd (4 at 3.39 and 2 at 3.65 Å)", "Si": "6 Pt (4 at 2.40 and 2 at 2.44 Å) [distorted trigonal prism]"}, "shortest_distances_of_other_pairs_Å": {"Si–Si": 3.55, "Cd–Si": 3.69}, "lowest_mixture_of_other_formulas": [{"formula": "Pt2Si", "space_group": "I4/mmm", "share_of_atoms": 0.516, "formation_energy_eV_per_atom": -0.769, "structure_is_from": "the Materials Project"}, {"formula": "PtCd4", "space_group": "Im-3m", "share_of_atoms": 0.312, "formation_energy_eV_per_atom": -0.263, "structure_is_by_analogy": true}, {"formula": "Pt6Si5", "space_group": "P2_1/m", "share_of_atoms": 0.172, "formation_energy_eV_per_atom": -0.713, "structure_is_from": "the Materials Project"}], "energy_above_that_mixture_meV_per_atom": -31}, "notes_on_the_results": {"notes": ["The relaxed crystal is itself among the listed phases, one built by analogy with a form of Pt₂InSi.", "No lower state came from starting with parallel spins."]}, "run_times": {"relaxation_and_ground_state": ["The learned potential PET-MAD, first guess at the structure, which DFT may not use (8 atoms): 10 s on 4 vCPUs (AMD EPYC).", "Our DFT code, r²SCAN single point, 5 runs (8 atoms): from 5 s (240 k-points, light settings) to 11 s (660 k-points) on 4 vCPUs (AMD EPYC), summing to 40 s.", "Our DFT code, r²SCAN relaxation, 2 runs (8 atoms): 6 s (280 k-points, 6 steps) and 8 s (660 k-points, 5 steps) on 16 vCPUs (AMD EPYC).", "Our DFT code, r²SCAN single point with band energies (8 atoms, 320 k-points, bands at 270 k-points): 6 s on 16 vCPUs (AMD EPYC).", "Our DFT code, r²SCAN single point with density of states (8 atoms, 192 k-points, 1,536-point k-mesh for the density of states): 6 s on 16 vCPUs (AMD EPYC).", "Our DFT code, r²SCAN+SOC single point with density of states (8 atoms, 192 k-points, 1,536-point k-mesh for the density of states): 17 s on 16 vCPUs (AMD EPYC).", "Together these used 15 vCPU-minutes."]}}